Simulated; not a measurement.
{"formula": "BaYAgSe3", "space_group": "Cmcm", "property": "point defect", "of": {"defect": "Ag on Ba's site"}, "method": {"name": "HSE06 supercell at one k-point, with the atoms held where r²SCAN+rVV10 left them after a search in PBEsol, and corrected for its size", "program": "VASP 6.6.1, with our DFT code for the band gap and the permittivities, and pydefect 0.10.1 for the correction", "known_error": "This sort of defect wasn't checked systematically, but donors' levels deeper than 0.1 eV were 0.3 eV from measured ones on average, and anion vacancies' 0.5 eV."}, "notes": ["Charges from +1 to −3 were calculated, in a supercell of 48 atoms whose images lie 9.5 Å apart. There, at one mean-value k-point, away from Γ, VASP relaxed 13 defect structures with PBEsol, and then, with r²SCAN+rVV10, the best at each charge that the defect held. A relaxation stops, often at its first step in the second functional, once it is predicted to gain under 4 meV more in the first or 8 meV in the second, and that gain is counted. One that runs out of steps may have up to 50 meV left. The size correction (after Kumagai and Oba) uses a static permittivity of 12.8 to 16.5 by axis.", "Where Ag has a partly filled d or f shell, its levels are less sure, since its structures and spins are r²SCAN's, and a hybrid too can misplace such a shell.", "Only the nearest neighbours are listed, so longer bonds may be left out.", "A shallow level's depth isn't the hybrid's own, since the model takes its mass and permittivity from the study in r²SCAN.", "The remaining notes are on the crystal's structure and ground state.", "r²SCAN+rVV10 puts Cu's and Ag's filled d levels too high, so such a compound's gap is typically 0.6 to 1.1 eV too narrow, and can close."], "caution": "Some of these results are doubtful; see the notes after them.", "structure": {"cell": {"a": 4.253, "b": 14.098, "c": 10.678}, "sites": [["Ag", "4c", 0, 0.4682, 0.25], ["Ba", "4c", 0, 0.7503, 0.25], ["Y", "4a", 0, 0, 0], ["Se", "4c", 0, 0.0787, 0.25], ["Se", "8f", 0, 0.3629, 0.0494]], "relaxed_in": "r²SCAN+rVV10", "starting_structure": "a measured one from the Crystallography Open Database"}, "values": {"host_band_gap_eV": 2.07, "stable_charges": [0, -1], "transition_levels": [{"charges": "0/-1", "above_valence_band_eV": 0.03, "below_conduction_band_eV": 2.04, "kind": "shallow acceptor"}]}, "ground_state": {"method": "r²SCAN+rVV10", "program": "our DFT code", "energy_above_hull_meV_per_atom": 0, "magnetic_order": "none"}, "notes_on_the_results": {"notes": ["VASP then ran HSE06 on two of the defect's structures and on the perfect cell, with the atoms held. Those are the states that were stable in r²SCAN or might become so, and the hybrid hasn't tested any other charge. The valence-band top is the perfect cell's highest level, moved by r²SCAN's step from its k-point to the true top, and the gap of 2.1 eV is HSE06's by our DFT code.", "As the Fermi level rises through the gap, the defect's charge goes from 0 to −1. (0/−1) is shallow: no deeper state of its hole was found, and a hydrogen-like model with a calculated band mass of 0.52 free-electron masses binds it by roughly 0.031 eV. No positive state was found to be stable in the gap.", "Counting from the valence-band top, the study from r²SCAN+rVV10's energies, in the same gap, has (0/−1) shallow, about 0.031 eV from the valence-band top by a hydrogen-like model.", "At a charge of −1, it has 4 Se at 2.68 to 3.59 Å and 1 Ag at 3.03 Å, where Ba had 8 Se at 3.22 to 3.57 Å and 2 Ag at 3.74 Å (of which 1 Ag is now 4.32 Å away and 4 Se are now 3.96 to 4.23 Å away), and lies 1.0 Å off the site.", "In HSE06 some of the charge is in a band at a charge of 0, so that state is left out.", "These further numbers aren't settled. A state at a charge of 0 isn't counted, since some of the charge is in a band. If it is counted, then by HSE06's own states, at 0 and −1, (0/−1) lies 0.02 eV above the valence-band top. The energy of so spread a hole depends on the cell. At its one k-point, the perfect crystal's highest filled level lies 0.24 eV below the valence-band top, and the hole gains up to 0.10 eV by exchange with itself."]}, "run_times": {"this_property": ["Our DFT code, r²SCAN single point, 2 runs (12 atoms): 15 s (48 k-points) and 25 s (144 k-points) on 4 vCPUs (AMD EPYC).", "Our DFT code, r²SCAN single point with band energies (12 atoms, 48 k-points, bands at 52 k-points): 10 s on 16 vCPUs (AMD EPYC).", "Our DFT code, r²SCAN single point with band energies, 2 runs (12 atoms): 11 s (48 k-points, bands at 8 k-points) and 13 s (81 k-points, bands at 4 k-points) on 4 vCPUs (AMD EPYC).", "Our DFT code, HSE06 single point (12 atoms, 48 k-points): 1.8 min on 16 vCPUs (AMD EPYC).", "Our DFT code, r²SCAN DFPT Γ-point phonons, permittivity and Born charges with their ground state (12 atoms, 81 k-points, further k-points of its own for the field's response): 76 s on 16 vCPUs (AMD EPYC).", "pydefect, finite-size charge corrections, 15 runs: 2 to 3 s each on 4 vCPUs, summing to 35 s.", "Its runs, timed or not, include those on the perfect crystal, and the semilocal search for the defect's structures."]}}